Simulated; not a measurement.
{"formula": "ZrMnNi4", "space_group": "F-43m", "property": "magnetocrystalline anisotropy and orbital moments", "method": {"name": "r²SCAN with spin–orbit coupling, by second variation with a local stand-in for r²SCAN's exchange–correlation kernel in the spins' response", "program": "dft", "known_error": "We haven't tested its orbital moments against measurements."}, "notes": ["Orbital moments are means over a site's atoms, within atomic spheres, in second variation, and positive where parallel to the atom's spin.", "The finest k-mesh has 512 points, with 54 empty bands and a smearing of 0.1 eV.", "The remaining notes are on the crystal's structure and ground state.", "r²SCAN can give a metal moments that are too large, or that the real one lacks, and can choose the wrong order."], "structure": {"cell": {"a": 6.745}, "sites": [["Zr", "4a", 0, 0, 0], ["Mn", "4c", 0.25, 0.25, 0.25], ["Ni", "16e", 0.6241, 0.6241, 0.6241]], "relaxed_in": "r²SCAN", "starting_structure": "a calculated one from the Alexandria database"}, "values": {"anisotropy_constant_MJ_per_m3": null, "spin_magnetisation_T": 0.78, "orbital_moments_μB": {"spins along a": {"Zr": -0.005, "Mn": 0.007, "Ni": 0.023}}}, "ground_state": {"method": "r²SCAN", "program": "dft", "energy_above_hull_meV_per_atom": 0, "magnetic_order": "ferromagnetic"}, "notes_on_the_results": {"notes": ["Spin–orbit coupling is added to the collinear state by second variation. In r²SCAN the spin moments within atomic spheres are Zr −0.13, Mn 3.98, Ni 0.39 μB.", "The crystal and its order are cubic, so to second order in the coupling no direction is favoured. The fourth-order constant that is left isn't calculated. In a metal it is usually some hundredths of a MJ/m³, but can be much more where an atom has a large orbital moment."]}, "run_times": {"this_property": ["r²SCAN single point with force-theorem magnetic anisotropy (6 atoms, 8×8×8 k-mesh, spin-polarised): 45 s on 4 vCPUs (AMD EPYC)."]}}